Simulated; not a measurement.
{"formula": "BaAl2O4", "space_group": "P6_3", "property": "point defect", "of": {"defect": "interstitial Al"}, "method": {"name": "HSE06 supercell at one k-point, with the atoms held where r²SCAN left them after a search in PBEsol, and corrected for its size", "program": "VASP 6.6.1, with our DFT code for the band gap and the permittivities, and pydefect 0.10.1 for the correction", "known_error": "This sort of defect wasn't checked systematically, but donors' levels deeper than 0.1 eV were 0.3 eV from measured ones on average, and anion vacancies' 0.5 eV."}, "notes": ["Charges from +3 to −1 were calculated, in a supercell of 112 atoms whose images lie 10.5 Å apart. There, at one mean-value k-point, away from Γ, VASP relaxed twelve defect structures with PBEsol, and then, with r²SCAN, the best at each charge that the defect held. A relaxation stops, often at its first step in the second functional, once it is predicted to gain under 4 meV more in the first or 8 meV in the second, and that gain is counted. One that runs out of steps may have up to 50 meV left. The size correction (after Kumagai and Oba) uses a static permittivity of 10.6 to 10.8 by axis.", "VASP then ran HSE06 on six of the defect's structures and on the perfect cell, with the atoms held. Those are the states that were stable in r²SCAN or might become so, and the hybrid hasn't tested any other charge. The valence-band top is the perfect cell's highest level, moved by r²SCAN's step from its k-point to the true top, and the gap of 5.8 eV is HSE06's by our DFT code.", "Each charge's spin was chosen in PBEsol, at a k-point that splits degenerate levels, so a higher one may be the true one. Only its likeliest places were calculated, so a lower one may have been missed. Only the nearest neighbours are listed, so longer bonds may be left out.", "The remaining notes are on the crystal's structure and ground state.", "The gap in r²SCAN is typically 20 to 30% too narrow, by our tests."], "caution": "Some of these results are doubtful; see the notes after them.", "values": {"host_band_gap_eV": 5.8, "stable_charges": [3, 1, 0], "transition_levels": [{"charges": "+3/+1", "above_valence_band_eV": 4.28, "below_conduction_band_eV": 1.52}, {"charges": "+1/0", "above_valence_band_eV": 4.99, "below_conduction_band_eV": 0.81}]}, "structure": {"cell": {"a": 10.458, "c": 8.789}, "sites": [["Ba", "2a", 0, 0, 0], ["Ba", "6c", 0.0077, 0.5009, 0.0121], ["Al", "2b", "1/3", "2/3", 0.2018], ["Al", "2b", "1/3", "2/3", 0.8009], ["Al", "6c", 0.1539, 0.3281, 0.7048], ["Al", "6c", 0.1552, 0.3311, 0.3181], ["O", "2b", "1/3", "2/3", 1.0013], ["O", "6c", -0.0031, 0.8197, 0.7342], ["O", "6c", -0.0004, 0.3136, 0.8006], ["O", "6c", 0.1112, 0.3212, 0.5114], ["O", "6c", 0.1818, 0.6846, 0.7439], ["O", "6c", 0.1792, 0.5009, 0.2565]], "relaxed_in": "r²SCAN", "starting_structure": "a measured one from the Crystallography Open Database"}, "ground_state": {"method": "r²SCAN", "program": "our DFT code", "energy_above_hull_meV_per_atom": 0, "magnetic_order": "none"}, "notes_on_the_results": {"notes": ["As the Fermi level rises through the gap, the defect's charge goes from +3 to +1, then 0. (+3/+1) lies 4.28 eV above the valence-band top and 1.52 eV below the conduction-band bottom. It takes more than one electron at once (negative U), and there the charge +2 lies 0.67 eV higher. (+1/0) lies 4.99 eV above the valence-band top and 0.81 eV below the conduction-band bottom. No negative state was found to be stable in the gap (though −1 misses by under 0.01 eV).", "Counting from the valence-band top, the study from r²SCAN's energies, in the same gap, has (+3/+1) at 4.34 eV; (+1/0) at 4.95 eV.", "At a charge of +3, it has 4 O at 1.80 to 1.84 Å, and 2 O atoms have moved 1.0 to 1.2 Å towards it. At a charge of +1, it has 3 O at 1.89 to 2.12 Å, and 2 O atoms have moved 0.5 to 0.7 Å off their sites. At a charge of 0, with one unpaired electron and 77% of the atoms' spin on one Al and two Ba, it has 2 O at 1.97 to 2.00 Å.", "HSE06 often makes so wide a gap too narrow, by a few tenths of an eV or, in the widest, by over 2 eV, so levels may lie further from one edge or both than is given, and one just inside the true gap may be missed."]}, "run_times": {"this_property": ["Our DFT code, r²SCAN single point (56 atoms, 3×3×3 k-mesh): 14 s on 16 vCPUs (AMD EPYC).", "Our DFT code, HSE06 single point with band energies (56 atoms, 12 k-points, bands at 1 k-point): 3.6 min on 32 vCPUs (AMD EPYC).", "Our DFT code, r²SCAN single point with band energies (56 atoms, 36 k-points, bands at 4 k-points): 24 s on 16 vCPUs (AMD EPYC).", "Our DFT code, r²SCAN DFPT Γ-point phonons, permittivity and Born charges with their ground state (56 atoms, 3×3×3 k-mesh, further k-points of its own for the field's response): 6.1 min on 16 vCPUs (AMD EPYC).", "pydefect, finite-size charge corrections, 27 runs: 2 to 7 s each on 4 vCPUs, summing to 1.8 min.", "Its runs, timed or not, include those on the perfect crystal, and the semilocal search for the defect's structures."]}}